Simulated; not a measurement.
{"formula": "CeVO4", "space_group": "I4_1/amd", "property": "the elastic constants, and the bulk, shear and Young's moduli", "method": {"name": "small strains, starting from the crystal as relaxed in RPBE", "program": "our DFT code", "run_in": "RPBE", "as_run": ["Our DFT code strained the relaxed crystal, in RPBE."], "by_quantity": ["bulk modulus: RPBE, Hill's mean"], "in_general": "The cell is strained slightly along each independent direction, its atoms are relaxed, and the elastic constants are read from the stresses, in the ground state's own method and magnetic order. The moduli are Hill's means for a dense polycrystal at 0 K. They say how a perfect crystal gives at first, and nothing of when it yields or breaks. Our DFT code, VASP or ABINIT gives the forces and stresses, and our own scripts fit the constants to them. Outside our DFT code they also relax the atoms, and they correct VASP's stress for its cutoff.", "caveats": ["The ground state's runs didn't search the filling of the open d or f shell, so a state of lower energy, perhaps with a gap, may have been missed."]}, "notes": ["Our DFT code strained the relaxed crystal, in RPBE."], "caution": "Some of these results are doubtful; see the notes after them.", "values": {"bulk_modulus_in_GPa": 80, "shear_modulus_in_GPa": 36, "Young's_modulus_in_GPa": 95}, "structure": {"origin_choice": 2, "cell": {"a": 7.503, "c": 6.514}, "sites": [["Ce", "4a", 0, 0.75, 0.125], ["V", "4b", 0, 0.25, 0.375], ["O", "16h", 0, 0.0715, 0.2048]], "relaxed_in": "RPBE", "starting_structure": "a measured one from the Crystallography Open Database"}, "notes_on_the_results": {"notes": ["Elastic constants in GPa (atoms relaxed under strains of about 2%, x along a and y in the plane of a and b): C₁₁ = 141, C₁₂ = 14.6, C₁₃ = 52.8, C₃₃ = 245, C₄₄ = 36.4, C₆₆ = 11.7.", "A polycrystal, by Hill's mean: bulk modulus 80.0 GPa, shear modulus 36.5 GPa, Young's modulus 95.0 GPa, Poisson's ratio 0.30. The crystal is so anisotropic that the mean is only a rough guide, since Reuss's and Voigt's bounds put the shear modulus between 29.0 and 44.0 GPa."]}, "run_times": {"this_calculation": ["Our DFT code, RPBE relaxation in a fixed cell for the elastic constants, 5 runs (12 atoms, 11×11×11 k-mesh, spin-polarised): from 34 s (3 steps) to 7.2 min (7 steps) on 16 vCPUs, summing to 17 min."]}}